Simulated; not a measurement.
{"material": "amorphous Y₀.₉Ge₀.₁O₁.₅₅ on SiGe₃", "family": "amorphous insulators on silicon, germanium and other cubic channels", "design": {"channel": "SiGe3", "host": "Y", "guest": "Ge", "share": 0.1, "nitrogen": 0}, "what": "one periodic stack of amorphous Y₀.₉Ge₀.₁O₁.₅₅ and SiGe₃(001), with two interfaces", "formula": "Y42Ge69O89Si24", "method": "A stack is periodic, with two abrupt interfaces on SiGe₃(001), and has no native oxide, interlayer, hydrogen or fixed charge. The insulator has just enough extra anions to take the electrons of the faces' cut bonds. The channel is an unstrained, ordered cell of eight atoms, and not a random alloy. The insulator was melted and quenched between the faces by the learned potential PET-MAD, with every mass set to 25 u, under restraints that keep the channel whole, its back bonds free of anions, the anions apart and the film unpolarised. Then r²SCAN relaxed it for up to about eight steps at one k-point, with the channel's inner planes held, and lined up the two sides by the potentials at their atoms. The insulator's edges are medians over 6 cells of the glass alone, which PET-MAD quenched and r²SCAN relaxed. They are from PBE0 with 1/ε∞ of exact exchange, in one snapshot of PET-MAD's zero-point and 300 K vibrations. The channel's edges are HSE06's at r²SCAN's lattice, with the valence edge raised as spin–orbit coupling raises r²SCAN's. The code is our DFT code, but for the channel's lattice and spin–orbit shift and the glass's ε∞, which are VASP's.", "check_against_measurements": {"summary": "This method failed its check, against internal photoemission from one group on 12 channels and photoemission from seven groups on silicon. Between channels, a change in the insulator's conduction edge over the channel's valence edge was 0.68 eV off (root mean square), where 0.5 was allowed and predicting no change gives 0.70. A change of insulator was 0.69 eV off for electrons, against 0.64, and 0.87 for holes, against 0.92. Without silica, both were about twice as far off as predicting no change. Against internal photoemission, the conduction edges of insulators other than silica lay 0.5 eV too low on silicon, on average, and 0.5 eV too high on germanium. Barriers for holes were 0.7 eV too high on average, and Al₂O₃'s and HfO₂'s on silicon 0.9 to 2.3 eV too high. Nine of the alloy channels weren't compared, SiGe among them. The channel's gap, which the barrier for electrons subtracts, is unchecked, as are the density, the permittivity and the bonds.", "properties": {}}, "caveats": ["The potential feels no long-range field, and it sets where the ions near the interface end up, and so the interface's dipole. Melting eight pairs again in r²SCAN moved their mean barriers by up to 0.7 eV, and the standard errors leave that out.", "A stack has a gap if r²SCAN gives it over 0.3 eV at its one k-point. The others are averaged in, and the mean is unsound if they are the majority.", "By our own rule, a cell is partly crystallised if its cations' strongest Bragg peak is over half a perfect crystal's. Glassy ones have 0.15 to 0.4 of it, and some lie between.", "The hybrid's gaps of these glasses can miss those of real films by about 2 eV either way. Silica's is 9.9 eV against a measured 8.9 (Afanas'ev and Stesmans, 2000)."], "this_stack": {"electron_barrier_ev": 1.943, "hole_barrier_ev": 2.905, "r2scan_gap_at_one_k_point_ev": 1.178}, "mean_of_all_stacks": {"electron_barrier_ev": 1.948, "hole_barrier_ev": 2.901, "percent_with_a_gap": 100.0}, "partly_crystallised": false, "strongest_bragg_peak_of_the_cations": 0.189, "mean_atom_of_the_channel_faces": {"bonds_to_insulator_anions": 2.062, "bonds_to_insulator_cations": 0.0, "bonds_along_the_face": 0.0, "share_with_under_four_bonds": 0.0}, "largest_force_left_ev_angstrom": 0.06, "quench_ps": 13.8, "structure_from_learned_potential": {"lattice_angstrom": [[11.229, 0.0, 0.0], [0.0, 11.229, 0.0], [0.0, 0.0, 31.769]], "sites_fractional": [["Ge", 0.0309, 0.016, 0.4408], ["Ge", 0.236, 0.2335, 0.4446], ["Ge", 0.9775, 0.4882, 0.4403], ["Ge", 0.2683, 0.7644, 0.4405], ["Ge", 0.479, 0.9812, 0.4447], ["Ge", 0.7736, 0.2647, 0.4465], ["Ge", 0.523, 0.506, 0.4394], ["Ge", 0.742, 0.7372, 0.4427], ["Ge", 0.3699, 0.119, 0.3982], ["Ge", 0.3768, 0.6186, 0.3976], ["Ge", 0.8782, 0.1245, 0.3998], ["Ge", 0.8706, 0.624, 0.3947], ["Si", 0.1267, 0.3759, 0.4004], ["Si", 0.1354, 0.8782, 0.3954], ["Si", 0.6367, 0.3694, 0.3977], ["Si", 0.6273, 0.8794, 0.4005], ["Si", 0.251, 0.0006, 0.3522], ["Si", 0.2474, 0.4972, 0.3553], ["Si", 0.7501, 0.0003, 0.3561], ["Si", 0.7475, 0.4969, 0.3528], ["Ge", 0.0027, 0.2523, 0.3551], ["Ge", 0.0032, 0.7528, 0.3543], ["Ge", 0.5013, 0.2489, 0.356], ["Ge", 0.5035, 0.7526, 0.3552], ["Ge", 0.1264, 0.1236, 0.3093], ["Ge", 0.3736, 0.3764, 0.3093], ["Ge", 0.1264, 0.6236, 0.3093], ["Ge", 0.3736, 0.8764, 0.3093], ["Ge", 0.6264, 0.1236, 0.3093], ["Ge", 0.8736, 0.3764, 0.3093], ["Ge", 0.6264, 0.6236, 0.3093], ["Ge", 0.8736, 0.8764, 0.3093], ["Ge", 0.0014, 0.9986, 0.2641], ["Ge", 0.2486, 0.2514, 0.2641], ["Ge", 0.0014, 0.4986, 0.2641], ["Ge", 0.2486, 0.7514, 0.2641], ["Ge", 0.5014, 0.9986, 0.2641], ["Ge", 0.7486, 0.2514, 0.2641], ["Ge", 0.5014, 0.4986, 0.2641], ["Ge", 0.7486, 0.7514, 0.2641], ["Ge", 0.3736, 0.1236, 0.2199], ["Ge", 0.3736, 0.6236, 0.2199], ["Ge", 0.8736, 0.1236, 0.2199], ["Ge", 0.8736, 0.6236, 0.2199], ["Si", 0.1264, 0.3764, 0.2199], ["Si", 0.1264, 0.8764, 0.2199], ["Si", 0.6264, 0.3764, 0.2199], ["Si", 0.6264, 0.8764, 0.2199], ["Si", 0.2486, 0.9986, 0.1767], ["Si", 0.2486, 0.4986, 0.1767], ["Si", 0.7486, 0.9986, 0.1767], ["Si", 0.7486, 0.4986, 0.1767], ["Ge", 0.0014, 0.2514, 0.1767], ["Ge", 0.0014, 0.7514, 0.1767], ["Ge", 0.5014, 0.2514, 0.1767], ["Ge", 0.5014, 0.7514, 0.1767], ["Ge", 0.1264, 0.1236, 0.1325], ["Ge", 0.3736, 0.3764, 0.1325], ["Ge", 0.1264, 0.6236, 0.1325], ["Ge", 0.3736, 0.8764, 0.1325], ["Ge", 0.6264, 0.1236, 0.1325], ["Ge", 0.8736, 0.3764, 0.1325], ["Ge", 0.6264, 0.6236, 0.1325], ["Ge", 0.8736, 0.8764, 0.1325], ["Ge", 0.0038, 0.9956, 0.0856], ["Ge", 0.2522, 0.2537, 0.084], ["Ge", 0.0048, 0.5018, 0.0869], ["Ge", 0.2581, 0.7419, 0.0882], ["Ge", 0.4972, 0.0083, 0.0864], ["Ge", 0.7559, 0.2421, 0.088], ["Ge", 0.5035, 0.4972, 0.0856], ["Ge", 0.7521, 0.7563, 0.0843], ["Ge", 0.3763, 0.1258, 0.0349], ["Ge", 0.371, 0.6141, 0.0395], ["Ge", 0.869, 0.1118, 0.0397], ["Ge", 0.8842, 0.6287, 0.0391], ["Si", 0.1449, 0.4, 0.0422], ["Si", 0.148, 0.8772, 0.046], ["Si", 0.6449, 0.3766, 0.0456], ["Si", 0.6329, 0.8991, 0.0437], ["Si", 0.2853, 0.9571, 0.9956], ["Si", 0.237, 0.5341, 0.9773], ["Si", 0.7207, 0.021, 0.9881], ["Si", 0.7839, 0.473, 0.0001], ["Ge", 0.9985, 0.2683, 0.0126], ["Ge", 0.0433, 0.7479, 0.9983], ["Ge", 0.5379, 0.2489, 0.9974], ["Ge", 0.504, 0.7678, 0.0079], ["O", 0.2332, 0.4746, 0.7777], ["O", 0.8717, 0.7448, 0.7414], ["O", 0.8006, 0.9569, 0.8014], ["O", 0.7127, 0.4625, 0.5544], ["Y", 0.7564, 0.8832, 0.7063], ["O", 0.6264, 0.6271, 0.4535], ["Y", 0.0966, 0.0522, 0.5424], ["O", 0.7286, 0.5144, 0.9557], ["O", 0.321, 0.6539, 0.6798], ["O", 0.361, 0.535, 0.9485], ["Y", 0.8453, 0.4305, 0.7682], ["O", 0.9562, 0.4244, 0.6083], ["O", 0.2898, 0.4452, 0.857], ["O", 0.375, 0.8672, 0.4648], ["Y", 0.4778, 0.8716, 0.7512], ["Y", 0.6189, 0.6169, 0.5263], ["Y", 0.6303, 0.1167, 0.6435], ["O", 0.3708, 0.9934, 0.7902], ["Y", 0.8082, 0.7373, 0.9342], ["O", 0.1933, 0.1985, 0.7295], ["O", 0.7618, 0.9431, 0.9477], ["O", 0.6439, 0.1396, 0.972], ["Ge", 0.3216, 0.5546, 0.6362], ["O", 0.075, 0.6609, 0.6891], ["O", 0.6045, 0.459, 0.8701], ["Y", 0.12, 0.3215, 0.6048], ["O", 0.6432, 0.7247, 0.5831], ["Y", 0.9895, 0.3848, 0.921], ["O", 0.3431, 0.7561, 0.8693], ["O", 0.8804, 0.3773, 0.4641], ["O", 0.143, 0.954, 0.8722], ["O", 0.8117, 0.1704, 0.6255], ["Y", 0.9297, 0.8167, 0.8032], ["O", 0.0274, 0.3678, 0.7559], ["O", 0.4856, 0.1802, 0.683], ["O", 0.6738, 0.9175, 0.6425], ["O", 0.4932, 0.4632, 0.4906], ["Y", 0.573, 0.3895, 0.5945], ["O", 0.3371, 0.9542, 0.7017], ["O", 0.0219, 0.451, 0.8523], ["O", 0.5167, 0.0503, 0.4909], ["Y", 0.3296, 0.3574, 0.9129], ["Y", 0.0497, 0.0609, 0.9214], ["O", 0.7838, 0.2688, 0.7282], ["O", 0.8558, 0.6021, 0.8168], ["Y", 0.1783, 0.7986, 0.9072], ["O", 0.1255, 0.8962, 0.6529], ["O", 0.4286, 0.6557, 0.5347], ["O", 0.4064, 0.3983, 0.7305], ["O", 0.4563, 0.2608, 0.8735], ["Ge", 0.4927, 0.8018, 0.8617], ["O", 0.8434, 0.2876, 0.8917], ["Y", 0.194, 0.8121, 0.7152], ["O", 0.073, 0.2335, 0.88], ["O", 0.838, 0.7949, 0.8714], ["O", 0.5319, 0.2149, 0.7772], ["O", 0.5671, 0.7419, 0.7076], ["Y", 0.7972, 0.1437, 0.5549], ["Y", 0.2702, 0.6253, 0.8175], ["O", 0.9974, 0.8196, 0.9496], ["O", 0.1355, 0.1193, 0.608], ["O", 0.6552, 0.3425, 0.6534], ["O", 0.1334, 0.1214, 0.4666], ["Y", 0.7161, 0.1255, 0.7778], ["Y", 0.3293, 0.8206, 0.5408], ["Y", 0.2803, 0.9968, 0.6313], ["Y", 0.9706, 0.0607, 0.6418], ["Ge", 0.927, 0.2013, 0.851], ["O", 0.9679, 0.2253, 0.5484], ["O", 0.9027, 0.9829, 0.5779], ["O", 0.9464, 0.6954, 0.5709], ["Ge", 0.9212, 0.6597, 0.6976], ["O", 0.3261, 0.7321, 0.7602], ["O", 0.6212, 0.9976, 0.7351], ["O", 0.3113, 0.2866, 0.4884], ["O", 0.559, 0.792, 0.8109], ["O", 0.1641, 0.6619, 0.9694], ["Y", 0.5868, 0.3304, 0.7168], ["O", 0.0154, 0.2464, 0.6706], ["O", 0.5915, 0.6987, 0.8855], ["O", 0.893, 0.3805, 0.9875], ["O", 0.9233, 0.5841, 0.9115], ["O", 0.1329, 0.4188, 0.5463], ["O", 0.9019, 0.0624, 0.8763], ["Y", 0.8523, 0.3508, 0.658], ["Y", 0.1416, 0.3335, 0.8162], ["Y", 0.6407, 0.5991, 0.823], ["O", 0.6465, 0.4783, 0.7651], ["O", 0.8665, 0.7542, 0.657], ["O", 0.5153, 0.3381, 0.9506], ["Y", 0.0084, 0.754, 0.5103], ["O", 0.454, 0.5699, 0.8041], ["Y", 0.465, 0.1028, 0.8371], ["O", 0.5905, 0.18, 0.5801], ["O", 0.1684, 0.4323, 0.9486], ["O", 0.3913, 0.8644, 0.9822], ["O", 0.9947, 0.945, 0.4885], ["Y", 0.1815, 0.0221, 0.8104], ["O", 0.2023, 0.7193, 0.4881], ["O", 0.8664, 0.5152, 0.7026], ["O", 0.0364, 0.1512, 0.8063], ["O", 0.044, 0.2135, 0.963], ["O", 0.1379, 0.8494, 0.5588], ["O", 0.9974, 0.5651, 0.4878], ["O", 0.8926, 0.0255, 0.7054], ["Y", 0.5276, 0.7551, 0.6363], ["Y", 0.934, 0.4327, 0.5405], ["Y", 0.8032, 0.8147, 0.5948], ["O", 0.5238, 0.9462, 0.8778], ["Y", 0.4474, 0.5938, 0.7326], ["O", 0.2076, 0.9724, 0.9532], ["Y", 0.1952, 0.3912, 0.7167], ["O", 0.7317, 0.2022, 0.4933], ["O", 0.4781, 0.5472, 0.6299], ["O", 0.6577, 0.1324, 0.8477], ["Y", 0.9906, 0.1802, 0.7364], ["Y", 0.4275, 0.3761, 0.8086], ["O", 0.2435, 0.6174, 0.5937], ["O", 0.0963, 0.8848, 0.7722], ["O", 0.3889, 0.8555, 0.6073], ["O", 0.6041, 0.7151, 0.969], ["Ge", 0.9628, 0.5934, 0.8583], ["Y", 0.648, 0.2844, 0.8942], ["O", 0.8422, 0.2623, 0.8088], ["Y", 0.5516, 0.5565, 0.9318], ["Y", 0.7363, 0.9614, 0.8687], ["Y", 0.4291, 0.1753, 0.5337], ["O", 0.2428, 0.4235, 0.6496], ["O", 0.7896, 0.7493, 0.4955], ["O", 0.0821, 0.6973, 0.8497], ["O", 0.396, 0.3525, 0.5683], ["Y", 0.3726, 0.1354, 0.7356], ["O", 0.3016, 0.0409, 0.5531], ["Y", 0.0913, 0.73, 0.6143], ["Y", 0.3125, 0.482, 0.5287], ["O", 0.2974, 0.2104, 0.8114]]}, "structure_after_r2scan": {"lattice_angstrom": [[11.229, 0.0, 0.0], [0.0, 11.229, 0.0], [0.0, 0.0, 31.769]], "sites_fractional": [["Ge", 0.0219, 0.0139, 0.4393], ["Ge", 0.2254, 0.2292, 0.4436], ["Ge", 0.9712, 0.4871, 0.4408], ["Ge", 0.2609, 0.77, 0.4392], ["Ge", 0.4741, 0.979, 0.4442], ["Ge", 0.7691, 0.2678, 0.4471], ["Ge", 0.5103, 0.5047, 0.4369], ["Ge", 0.7306, 0.7317, 0.4429], ["Ge", 0.3658, 0.1184, 0.3983], ["Ge", 0.3674, 0.6208, 0.3971], ["Ge", 0.872, 0.1262, 0.4], ["Ge", 0.8656, 0.6229, 0.3952], ["Si", 0.1208, 0.3755, 0.4006], ["Si", 0.1306, 0.8808, 0.3941], ["Si", 0.6318, 0.3703, 0.3981], ["Si", 0.6234, 0.8785, 0.4009], ["Si", 0.2497, 0.0007, 0.3512], ["Si", 0.2439, 0.4957, 0.3546], ["Si", 0.7476, 0.999, 0.3558], ["Si", 0.7453, 0.4956, 0.3525], ["Ge", 0.9998, 0.2506, 0.3547], ["Ge", 0.0006, 0.7508, 0.3539], ["Ge", 0.4998, 0.2477, 0.3554], ["Ge", 0.5011, 0.7514, 0.3551], ["Ge", 0.1264, 0.1236, 0.3093], ["Ge", 0.3736, 0.3764, 0.3093], ["Ge", 0.1264, 0.6236, 0.3093], ["Ge", 0.3736, 0.8764, 0.3093], ["Ge", 0.6264, 0.1236, 0.3093], ["Ge", 0.8736, 0.3764, 0.3093], ["Ge", 0.6264, 0.6236, 0.3093], ["Ge", 0.8736, 0.8764, 0.3093], ["Ge", 0.0014, 0.9986, 0.2641], ["Ge", 0.2486, 0.2514, 0.2641], ["Ge", 0.0014, 0.4986, 0.2641], ["Ge", 0.2486, 0.7514, 0.2641], ["Ge", 0.5014, 0.9986, 0.2641], ["Ge", 0.7486, 0.2514, 0.2641], ["Ge", 0.5014, 0.4986, 0.2641], ["Ge", 0.7486, 0.7514, 0.2641], ["Ge", 0.3736, 0.1236, 0.2199], ["Ge", 0.3736, 0.6236, 0.2199], ["Ge", 0.8736, 0.1236, 0.2199], ["Ge", 0.8736, 0.6236, 0.2199], ["Si", 0.1264, 0.3764, 0.2199], ["Si", 0.1264, 0.8764, 0.2199], ["Si", 0.6264, 0.3764, 0.2199], ["Si", 0.6264, 0.8764, 0.2199], ["Si", 0.2486, 0.9986, 0.1767], ["Si", 0.2486, 0.4986, 0.1767], ["Si", 0.7486, 0.9986, 0.1767], ["Si", 0.7486, 0.4986, 0.1767], ["Ge", 0.0014, 0.2514, 0.1767], ["Ge", 0.0014, 0.7514, 0.1767], ["Ge", 0.5014, 0.2514, 0.1767], ["Ge", 0.5014, 0.7514, 0.1767], ["Ge", 0.1264, 0.1236, 0.1325], ["Ge", 0.3736, 0.3764, 0.1325], ["Ge", 0.1264, 0.6236, 0.1325], ["Ge", 0.3736, 0.8764, 0.1325], ["Ge", 0.6264, 0.1236, 0.1325], ["Ge", 0.8736, 0.3764, 0.1325], ["Ge", 0.6264, 0.6236, 0.1325], ["Ge", 0.8736, 0.8764, 0.1325], ["Ge", 0.0015, 0.9957, 0.0861], ["Ge", 0.2511, 0.2538, 0.0839], ["Ge", 0.0047, 0.5007, 0.0871], ["Ge", 0.2578, 0.7415, 0.0882], ["Ge", 0.4944, 0.008, 0.0867], ["Ge", 0.7533, 0.2419, 0.0883], ["Ge", 0.4998, 0.4994, 0.0858], ["Ge", 0.7501, 0.7552, 0.0856], ["Ge", 0.3674, 0.1205, 0.0343], ["Ge", 0.3647, 0.6113, 0.0381], ["Ge", 0.8627, 0.1073, 0.04], ["Ge", 0.8778, 0.6242, 0.0407], ["Si", 0.1381, 0.394, 0.0407], ["Si", 0.141, 0.8731, 0.0464], ["Si", 0.6355, 0.3721, 0.0461], ["Si", 0.6253, 0.891, 0.045], ["Si", 0.2715, 0.9513, 0.9944], ["Si", 0.2163, 0.5184, 0.9783], ["Si", 0.7117, 0.0109, 0.991], ["Si", 0.7767, 0.4683, 0.0025], ["Ge", 0.9911, 0.2612, 0.0122], ["Ge", 0.0344, 0.7413, 0.0004], ["Ge", 0.5298, 0.2399, 0.9984], ["Ge", 0.4952, 0.7659, 0.0069], ["O", 0.1982, 0.4457, 0.7763], ["O", 0.8387, 0.7267, 0.7403], ["O", 0.7665, 0.935, 0.8043], ["O", 0.6848, 0.4636, 0.5552], ["Y", 0.7225, 0.8633, 0.7046], ["O", 0.6113, 0.6263, 0.4541], ["Y", 0.0867, 0.039, 0.5417], ["O", 0.7193, 0.5186, 0.9597], ["O", 0.2843, 0.6272, 0.681], ["O", 0.3423, 0.5144, 0.9501], ["Y", 0.8096, 0.4057, 0.7703], ["O", 0.918, 0.4076, 0.6086], ["O", 0.2492, 0.4252, 0.8563], ["O", 0.3739, 0.8624, 0.4646], ["Y", 0.444, 0.8478, 0.7518], ["Y", 0.5805, 0.6057, 0.5248], ["Y", 0.6023, 0.0992, 0.6407], ["O", 0.3369, 0.9722, 0.7912], ["Y", 0.7931, 0.7213, 0.9393], ["O", 0.1598, 0.1698, 0.7302], ["O", 0.7502, 0.932, 0.9506], ["O", 0.6312, 0.1262, 0.975], ["Ge", 0.2899, 0.5303, 0.6369], ["O", 0.0377, 0.6414, 0.6876], ["O", 0.5957, 0.4476, 0.8753], ["Y", 0.0792, 0.2994, 0.6019], ["O", 0.6059, 0.7154, 0.5805], ["Y", 0.9656, 0.3687, 0.9204], ["O", 0.2981, 0.7407, 0.8654], ["O", 0.8707, 0.3828, 0.466], ["O", 0.1072, 0.9372, 0.8729], ["O", 0.7857, 0.1521, 0.6244], ["Y", 0.8943, 0.7952, 0.8028], ["O", 0.9901, 0.341, 0.7551], ["O", 0.4556, 0.1496, 0.6824], ["O", 0.6417, 0.8983, 0.6415], ["O", 0.4701, 0.4588, 0.4871], ["Y", 0.5501, 0.3768, 0.5947], ["O", 0.3038, 0.9292, 0.7036], ["O", 0.9782, 0.4309, 0.85], ["O", 0.5105, 0.0507, 0.4902], ["Y", 0.3041, 0.3469, 0.9122], ["Y", 0.0199, 0.0436, 0.9235], ["O", 0.7518, 0.2412, 0.7304], ["O", 0.8172, 0.5853, 0.8168], ["Y", 0.1379, 0.776, 0.9044], ["O", 0.0967, 0.8741, 0.6535], ["O", 0.3925, 0.6402, 0.5345], ["O", 0.3726, 0.3707, 0.7294], ["O", 0.4277, 0.2525, 0.8708], ["Ge", 0.4496, 0.7816, 0.8607], ["O", 0.8159, 0.2616, 0.8976], ["Y", 0.1584, 0.7874, 0.716], ["O", 0.0393, 0.2134, 0.879], ["O", 0.8032, 0.7697, 0.8746], ["O", 0.4953, 0.1895, 0.7777], ["O", 0.5318, 0.7195, 0.7072], ["Y", 0.7831, 0.1275, 0.5539], ["Y", 0.2334, 0.6004, 0.8163], ["O", 0.9803, 0.8098, 0.9522], ["O", 0.1195, 0.0973, 0.6101], ["O", 0.6249, 0.3178, 0.6541], ["O", 0.1235, 0.1176, 0.465], ["Y", 0.6812, 0.1015, 0.7807], ["Y", 0.3046, 0.8119, 0.5407], ["Y", 0.2548, 0.9767, 0.6355], ["Y", 0.9453, 0.0398, 0.6389], ["Ge", 0.8915, 0.1792, 0.8535], ["O", 0.9618, 0.1885, 0.5545], ["O", 0.8701, 0.9554, 0.5781], ["O", 0.9214, 0.6667, 0.5687], ["Ge", 0.8842, 0.6372, 0.697], ["O", 0.2924, 0.7066, 0.7601], ["O", 0.5905, 0.9722, 0.7376], ["O", 0.2899, 0.279, 0.4901], ["O", 0.521, 0.7685, 0.8108], ["O", 0.1483, 0.651, 0.9713], ["Y", 0.5543, 0.3034, 0.7173], ["O", 0.9871, 0.228, 0.6702], ["O", 0.5341, 0.6707, 0.8848], ["O", 0.8828, 0.3745, 0.9887], ["O", 0.9099, 0.5715, 0.9127], ["O", 0.0994, 0.4141, 0.5478], ["O", 0.8694, 0.0392, 0.878], ["Y", 0.822, 0.3293, 0.6593], ["Y", 0.1006, 0.3106, 0.8157], ["Y", 0.6026, 0.5777, 0.8244], ["O", 0.6115, 0.4517, 0.7651], ["O", 0.8249, 0.7257, 0.6557], ["O", 0.5023, 0.321, 0.9503], ["Y", 0.9894, 0.7555, 0.5096], ["O", 0.418, 0.5421, 0.804], ["Y", 0.4277, 0.083, 0.839], ["O", 0.5682, 0.1702, 0.5784], ["O", 0.1437, 0.4241, 0.9471], ["O", 0.3812, 0.8627, 0.9827], ["O", 0.9814, 0.944, 0.4871], ["Y", 0.1447, 0.0029, 0.8106], ["O", 0.1824, 0.7369, 0.4855], ["O", 0.8304, 0.4931, 0.7039], ["O", 0.9929, 0.1284, 0.8057], ["O", 0.0311, 0.2038, 0.9623], ["O", 0.1122, 0.8352, 0.5603], ["O", 0.9932, 0.5695, 0.4871], ["O", 0.8632, 0.0011, 0.7015], ["Y", 0.4966, 0.7358, 0.6361], ["Y", 0.9044, 0.4686, 0.5445], ["Y", 0.7719, 0.791, 0.5933], ["O", 0.4855, 0.9236, 0.8779], ["Y", 0.4147, 0.5692, 0.7321], ["O", 0.1904, 0.9669, 0.9528], ["Y", 0.1583, 0.3615, 0.7149], ["O", 0.7302, 0.2029, 0.4939], ["O", 0.4478, 0.527, 0.6316], ["O", 0.6209, 0.1058, 0.8493], ["Y", 0.9574, 0.1524, 0.7349], ["Y", 0.3824, 0.3504, 0.8055], ["O", 0.2155, 0.5993, 0.5951], ["O", 0.0614, 0.8633, 0.7723], ["O", 0.3589, 0.8385, 0.6084], ["O", 0.5902, 0.7132, 0.9662], ["Ge", 0.9254, 0.5758, 0.8579], ["Y", 0.6223, 0.2664, 0.8924], ["O", 0.7974, 0.2465, 0.8149], ["Y", 0.5359, 0.541, 0.9351], ["Y", 0.703, 0.9379, 0.8716], ["Y", 0.4103, 0.1646, 0.5329], ["O", 0.2089, 0.3993, 0.6482], ["O", 0.7798, 0.7465, 0.4953], ["O", 0.045, 0.6777, 0.8466], ["O", 0.3774, 0.3432, 0.5669], ["Y", 0.341, 0.1093, 0.7358], ["O", 0.2852, 0.0244, 0.5498], ["Y", 0.0656, 0.7106, 0.6143], ["Y", 0.2829, 0.467, 0.5287], ["O", 0.257, 0.186, 0.8128]]}, "definitions": "The barrier for holes is the channel's valence edge less the insulator's, and that for electrons is the insulator's conduction edge less the channel's. By our own rule, the glass's valence edge passes over one filled level for every 20 anions, which in oxides usually puts it 0.2 to 0.7 eV under the highest, and with nitrogen can put it further. Its conduction edge passes over up to as many empty levels that are spread over fewer than ten atoms.", "run_times": ["r²SCAN and HSE06 on the channel's crystal in our DFT code (8 atoms): 227 s on 16 vCPUs (AMD EPYC).", "melt, quench and vibrations of the glass with PET-MAD, 6 runs (102 atoms): 1,871 to 2,414 s each on 4 vCPUs (AMD EPYC).", "r²SCAN relaxation of the glass in our DFT code, 6 runs (102 atoms): 98 to 624 s each on 16 vCPUs (AMD EPYC, Intel Xeon).", "levels of the glass in our DFT code, once with HSE06 and twice with dielectric-dependent PBE0, 6 runs (102 atoms): 243 to 531 s each on 16 vCPUs (AMD EPYC, Intel Xeon).", "melt and quench of the insulator on the channel with PET-MAD, 10 runs (224 atoms): 868 to 2,345 s each on 16 vCPUs (AMD EPYC).", "r²SCAN relaxation of the stack in our DFT code, 10 runs (224 atoms): 247 to 515 s each on 16 vCPUs (AMD EPYC, Intel Xeon)."]}